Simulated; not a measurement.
{"material": "amorphous As₃₂In₅Se₆₃", "family": "infrared chalcogenide glasses", "design": {"base": "Se", "second": "In", "second_percent": 5, "third": "As", "third_percent": 32, "fourth": null, "fourth_percent": 0}, "nominal_atomic_percent": {"As": 32.0, "In": 5.0, "Se": 63.0}, "method": "One cell of this glass, which learned potentials quenched from the melt and DFT then relaxed. One cell's values scatter about the glass's. The melts were cooled under a load, which was chosen to bring six trial glasses near their measured densities. So fast a quench leaves more disorder than a real glass has, and the composition may really crystallise or unmix. VASP then calculated the cells in r²SCAN+rVV10 at one k-point, without spin. A cell counts as relaxed if no force is over 0.15 eV/Å. A learned potential proposes how the ions follow a strain or a field, and directions in which it slides are pinned. That can leave one cell's modulus a fifth too high. The moduli are Voigt's averages, an upper bound. Neighbours are counted within 0.4 Å of the sum of their covalent radii but not across four-membered rings, and their means are over the atoms. The mean bond length averages each kind of bond's median. The formation energy is from the elements' crystals and molecules, whose runs had their own cutoff and k-meshes, with no correction. The electrons' responses are plain r²SCAN's. The spectrum is of independent electrons on a finer mesh, with the empty bands raised by HSE06's shift. Tauc's line is fitted where α is 100,000 to 400,000 per cm. The index is at 1550 nm, from that spectrum alone. The index leaves out the defects' absorption, below the Tauc gap or under 0.25 eV in r²SCAN. A nearly gapless cell's index can be a fifth from the others'.", "check_against_measurements": {"summary": "Against measurements on chalcogenide films and glasses, this method's mean error, and its root-mean-square error in a change, were: density 3% low and 4% (32 cases, and 1 with no value); Young's modulus 14% low and 20% (32 cases); index 7% high and 11% (18 cases); dielectric constant κ 4% high and 24% (8 cases, and 2 with no value); Tauc gap 22% low and 29% (27 cases). Over amorphous materials of all sorts, they were 1% high and 2% for 50 bond lengths, and 1% high and 13% for 53 coordination numbers. Between like materials the Tauc gap did no better than predicting no change. There were too few cases to judge dielectric constant κ. No formation energy or thermal conductivity was compared.", "properties": {"density": {"bar": "met", "least_change_taken_as_resolved": "10%"}, "Young's modulus": {"bar": "missed, with an error in a change of 20%, against a bar of 13% and 44% for predicting no change", "least_change_taken_as_resolved": "22%"}, "refractive index": {"bar": "missed, with an error in a change of 11%, against a bar of 3.5% and 22% for predicting no change", "least_change_taken_as_resolved": "13%"}, "mean bond length": {"bar": "missed, with an error in a change of 2.7% among films, against a bar of 2% and 22% for predicting no change", "least_change_taken_as_resolved": "4%"}, "mean coordination number": {"bar": "missed, with an error in a change of 13% (15% among films), against a bar of 10% and 69% for predicting no change", "least_change_taken_as_resolved": "17%"}}, "failed": {"Tauc gap, between like materials": "an error in a change of 29%, against a bar of 9% and 24% for predicting no change"}}, "atoms_in_the_cell": {"As": 31, "In": 5, "Se": 61}, "density_g_per_cm3": 4.542, "youngs_modulus_gpa": 16.176, "mean_coordination": 2.515, "mean_bond_length_angstrom": 2.464, "formation_energy_ev_per_atom": -0.081, "static_dielectric_constant": 14.063, "refractive_index": 2.937, "tauc_gap_ev": 1.404, "bulk_modulus_gpa": 13.524, "shear_modulus_gpa": 6.218, "electronic_dielectric_constant": 8.203, "hse06_gap_between_levels_at_gamma_ev": 1.034, "failures": [], "structure_from_the_learned_potential": {"cubic_cell_side_angstrom": 14.127, "positions_angstrom": {"As": [[0.209, 12.951, 6.992], [8.377, 4.186, 12.804], [10.705, 13.927, 13.961], [4.45, 11.401, 9.753], [4.48, 10.584, 6.301], [11.523, 6.874, 2.497], [11.571, 7.733, 13.091], [3.444, 13.934, 2.544], [7.988, 5.384, 2.218], [1.656, 6.561, 2.847], [11.325, 1.227, 11.069], [6.989, 13.592, 3.744], [10.09, 2.684, 5.806], [1.018, 12.703, 0.466], [11.975, 1.471, 4.613], [12.689, 6.754, 11.025], [3.081, 3.345, 0.72], [1.308, 9.079, 5.619], [5.051, 13.838, 12.247], [2.591, 8.588, 10.022], [13.7, 10.886, 3.265], [9.191, 1.779, 2.195], [10.844, 12.967, 8.103], [0.485, 1.549, 2.532], [7.809, 7.535, 11.757], [6.119, 7.938, 5.084], [8.223, 5.411, 5.55], [4.153, 4.772, 6.326], [4.727, 3.141, 9.295], [11.136, 9.399, 9.281], [8.867, 8.66, 0.821]], "In": [[13.715, 10.746, 11.539], [6.628, 10.767, 12.978], [0.961, 2.248, 7.551], [1.912, 5.266, 10.126], [9.577, 6.513, 8.752]], "Se": [[8.08, 12.532, 5.66], [1.524, 9.136, 12.113], [14.058, 0.132, 8.929], [3.536, 5.737, 12.159], [8.456, 7.808, 5.694], [10.339, 13.254, 11.659], [13.078, 3.957, 7.728], [0.999, 7.314, 8.781], [6.911, 3.933, 0.608], [7.393, 1.807, 3.834], [13.141, 10.674, 8.998], [3.498, 13.509, 10.468], [4.715, 13.75, 4.613], [2.543, 4.039, 3.086], [10.092, 5.544, 1.062], [2.362, 2.672, 9.836], [13.429, 13.661, 1.897], [5.02, 8.429, 7.229], [7.762, 2.047, 11.852], [8.371, 0.203, 0.592], [4.506, 5.494, 9.007], [6.082, 10.263, 4.464], [12.019, 12.71, 6.021], [12.749, 3.041, 2.905], [2.376, 10.65, 8.707], [10.792, 5.334, 10.72], [2.95, 7.528, 4.579], [10.4, 9.017, 2.639], [10.576, 4.949, 5.166], [11.491, 10.055, 12.757], [4.896, 2.57, 6.956], [9.512, 10.998, 8.402], [10.544, 0.088, 3.257], [4.696, 12.05, 1.662], [5.683, 12.07, 7.792], [4.583, 1.481, 1.275], [3.17, 7.226, 1.205], [13.488, 8.648, 4.284], [4.06, 11.909, 13.533], [1.692, 11.159, 4.418], [13.949, 4.92, 11.85], [11.427, 7.815, 7.486], [0.082, 13.14, 12.457], [0.407, 10.404, 1.022], [4.732, 4.293, 3.792], [9.305, 2.28, 10.08], [11.361, 2.397, 7.866], [7.893, 8.367, 9.544], [1.788, 6.004, 13.716], [8.002, 4.697, 7.79], [0.977, 2.295, 0.27], [5.681, 8.499, 12.359], [1.245, 0.51, 5.608], [11.321, 2.061, 13.344], [8.835, 0.008, 7.241], [8.097, 10.915, 0.971], [6.946, 5.327, 11.267], [6.961, 7.538, 1.865], [6.949, 12.709, 11.296], [13.15, 7.281, 0.75], [1.825, 4.506, 6.249]]}}, "structure_relaxed_by_dft": {"cubic_cell_side_angstrom": 14.128, "positions_angstrom": {"As": [[0.17, 13.192, 7.173], [8.428, 4.067, 12.86], [10.472, 13.615, 0.028], [4.327, 11.132, 9.894], [4.429, 10.782, 6.342], [11.649, 6.683, 2.417], [11.127, 7.947, 13.108], [3.617, 13.818, 2.703], [8.085, 5.42, 2.137], [1.902, 7.05, 2.243], [11.395, 1.174, 11.437], [7.095, 13.598, 4.04], [9.778, 2.502, 5.679], [1.143, 12.832, 0.518], [11.827, 1.349, 4.635], [12.836, 6.645, 11.166], [3.056, 3.591, 0.559], [1.373, 9.064, 5.415], [4.818, 13.765, 12.352], [2.32, 8.316, 10.151], [13.605, 10.948, 3.208], [9.246, 1.689, 2.149], [10.811, 12.909, 8.354], [0.637, 1.678, 2.597], [7.795, 7.568, 11.756], [6.042, 8.044, 5.089], [7.921, 5.338, 5.648], [4.317, 5.203, 5.961], [4.798, 3.262, 8.966], [11.146, 9.362, 9.33], [9.183, 8.666, 0.821]], "In": [[13.7, 10.743, 11.686], [6.51, 10.706, 13.023], [1.523, 2.823, 6.87], [1.259, 4.682, 10.07], [9.641, 6.553, 8.641]], "Se": [[8.11, 12.509, 5.954], [1.447, 9.018, 12.258], [13.709, 0.506, 9.052], [3.461, 5.561, 11.263], [8.314, 7.704, 5.829], [10.237, 13.237, 11.769], [13.463, 4.048, 7.881], [0.396, 7.123, 9.139], [7.012, 3.784, 0.719], [7.76, 1.899, 4.186], [13.128, 10.71, 9.127], [3.203, 13.106, 10.7], [4.846, 13.736, 4.858], [2.53, 4.443, 2.858], [10.195, 5.39, 0.962], [2.483, 2.411, 9.318], [13.607, 13.759, 2.037], [4.746, 8.486, 7.095], [7.785, 1.999, 11.82], [8.161, 0.1, 0.71], [4.477, 5.613, 8.949], [6.161, 10.407, 4.626], [12.096, 12.647, 6.27], [12.728, 2.98, 3.048], [2.265, 10.414, 8.768], [11.087, 5.268, 10.437], [3.108, 8.217, 3.867], [10.398, 8.722, 2.872], [10.129, 4.669, 4.753], [11.312, 10.233, 12.739], [4.743, 2.888, 6.554], [9.451, 10.958, 8.59], [10.497, 14.054, 3.19], [4.868, 11.837, 1.884], [5.62, 12.015, 8.05], [4.661, 1.362, 1.499], [3.637, 7.17, 0.674], [13.529, 8.655, 4.118], [4.084, 11.801, 13.783], [1.384, 11.386, 4.682], [13.806, 4.669, 12.185], [11.435, 7.978, 7.38], [14.071, 13.156, 12.601], [0.63, 10.523, 1.108], [4.746, 4.731, 3.532], [9.516, 2.284, 10.273], [12.181, 2.106, 8.25], [7.842, 8.261, 9.481], [2.054, 5.738, 13.595], [8.172, 4.518, 7.846], [0.988, 2.389, 0.284], [5.605, 8.462, 12.214], [1.068, 0.662, 5.534], [11.284, 1.78, 13.773], [8.849, 0.021, 7.537], [8.374, 10.892, 0.755], [7.038, 5.322, 11.378], [7.142, 7.514, 1.316], [6.77, 12.731, 11.405], [12.934, 7.424, 0.533], [1.938, 5.238, 5.926]]}}, "run_times": ["melt and quench on a learned NEP in LAMMPS, and an anneal on PET-MAD-S 1.6, 6 runs (97 to 103 atoms): 1,150 to 1,282 s each on 4 vCPUs (AMD EPYC).", "r²SCAN+rVV10 relaxation in VASP, 6 runs (97 to 103 atoms): 734 to 3,332 s each on 16 vCPUs (AMD EPYC, Intel Xeon).", "r²SCAN response to a field in VASP, 2 runs (97 atoms): 1,109 to 2,895 s each on 16 vCPUs (AMD EPYC, Intel Xeon).", "r²SCAN+rVV10 force constants in VASP, 2 runs (97 atoms): 423 to 739 s each on 16 vCPUs (AMD EPYC, Intel Xeon).", "r²SCAN+rVV10 elastic constants in VASP, 6 runs (97 to 103 atoms): 817 to 1,204 s each on 16 vCPUs (AMD EPYC, Intel Xeon).", "HSE06 levels in VASP, 4 runs (97 to 103 atoms): 222 to 1,426 s each on 16 vCPUs (AMD EPYC, Intel Xeon).", "r²SCAN optical spectrum in VASP, 4 runs (97 to 103 atoms): 452 to 790 s each on 16 vCPUs (AMD EPYC).", "r²SCAN response to a field in VASP, with no result, 2 runs: 93 to 125 s each on 16 vCPUs (AMD EPYC)."]}